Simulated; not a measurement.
{"material": "amorphous Ge₃₉Te₃₃Se₂₈", "nominal_atomic_percent": {"Ge": 39.0, "Se": 28.0, "Te": 33.0}, "how_its_cells_were_made": "A learned potential (a NEP) cooled 6 melts of about 100 atoms (starting temperature 1200 K) at 0.7 K/ps, under 0.3 GPa, and another, PET-MAD, annealed them. VASP, in r²SCAN+rVV10 without spin, then relaxed each glass's atoms and volume at 0 K. The melts were cooled under a load, which was chosen to bring six trial glasses near their measured densities. So fast a quench leaves more disorder than a real glass has, and the composition may really crystallise or unmix.", "cell": "Number 1 of 6. One cell's values scatter about the glass's.", "atoms_in_the_cell": {"Ge": 39, "Se": 28, "Te": 33}, "structure": {"method": "A learned potential's quench, last relaxed in r²SCAN+rVV10 by our DFT code.", "cubic_cell_side_angstrom": 14.55, "positions_angstrom": {"Ge": [[8.71, 8.35, 7.73], [14.29, 12.81, 12.56], [3.19, 11.31, 9.15], [1.59, 3.46, 10.87], [6.45, 4.53, 6.82], [12.54, 9.49, 9.33], [3.13, 6.78, 11.1], [3.69, 12.58, 12.94], [9.32, 1.07, 14.08], [14.25, 11.37, 6.96], [9.29, 2.25, 7.16], [0.16, 6.32, 8.41], [14.37, 6.24, 4.48], [5.48, 3.28, 2.5], [5.06, 0.99, 8.24], [3.1, 7.06, 0.3], [8.27, 4.5, 10.17], [5.26, 7.81, 8.38], [1.92, 3.26, 2.87], [14.53, 2.33, 6.76], [8.61, 0.95, 10.76], [2.99, 3.58, 13.61], [11.77, 8.7, 5.55], [9.79, 4.46, 13.69], [11.39, 3.84, 2.44], [10.04, 10.71, 0.31], [6.63, 12.52, 0.31], [13.92, 10.38, 14.47], [9.32, 7.14, 1.58], [2.34, 0.19, 5.38], [12.54, 5.47, 11.29], [5.87, 0.79, 5.81], [8.86, 14.27, 7.33], [2.99, 10.87, 0.14], [0.46, 9.99, 3.52], [2.2, 0.11, 10.14], [1.83, 12.33, 5.86], [6.42, 5.73, 2.16], [6.2, 9.21, 0.96]], "Se": [[9.46, 9.32, 5.67], [5.07, 11.45, 1.74], [12.04, 6.77, 4.18], [12.33, 7.72, 7.6], [7.24, 14.28, 9.19], [4.35, 0.11, 4.08], [5.51, 14.09, 13.47], [4.62, 5.25, 13.89], [0.87, 4.48, 12.9], [6.66, 9.59, 7.65], [0.9, 10.56, 12.66], [8.41, 6.24, 3.56], [0.65, 4.85, 6.2], [4.72, 12.14, 10.73], [13.81, 12.61, 0.61], [5.8, 3.27, 8.73], [12.89, 4.74, 8.99], [2.38, 5.04, 9.29], [3.68, 2.48, 11.61], [2.06, 11.72, 3.52], [3.74, 4.06, 4.09], [9.49, 9.42, 2.25], [3.97, 11.86, 6.97], [2.48, 1.72, 7.15], [0.2, 8.79, 1.5], [7.42, 13.54, 5.59], [7.51, 6.6, 0.09], [1.87, 14.18, 12.66]], "Te": [[13.83, 7.8, 11.08], [7.86, 10.74, 13.38], [0.29, 5.16, 2.15], [11.61, 13.44, 9.8], [9.95, 6.43, 11.39], [8.16, 13.51, 2.14], [11.76, 14.24, 4.87], [2.72, 1.8, 0.89], [10.35, 2.57, 9.64], [7.45, 2.49, 12.48], [9.86, 9.12, 10.02], [0.42, 1.4, 3.98], [4.53, 7.58, 2.59], [8.95, 3.09, 1.4], [0.82, 12.29, 9.5], [13.47, 13.96, 7.06], [12.82, 2.05, 0.99], [11.75, 9.57, 13.26], [7.13, 2.99, 4.76], [11.52, 6.04, 0.61], [1.34, 8.22, 5.16], [2.8, 8.68, 8.9], [10.18, 12.02, 7.92], [4.43, 9.0, 13.35], [11.37, 2.36, 5.45], [5.89, 6.73, 10.62], [10.76, 13.1, 1.2], [14.51, 1.67, 10.01], [11.58, 2.4, 13.1], [9.82, 13.5, 11.92], [4.66, 6.32, 6.33], [12.7, 10.9, 4.39], [8.82, 5.61, 7.51]]}}, "density": {"method": "The volume that VASP's r²SCAN+rVV10 gave after the learned potential's quench.", "known_error": "It was about 4% under the measured density in 32 chalcogenide glasses and films.", "g_per_cm3": 4.99}, "thermal_conductivity": {"method": "Calculated by the harmonic theory of Allen and Feldman, in r²SCAN+rVV10 without spin, by our plane-wave PAW DFT code. That relaxed the cell's atoms again at its volume, to 0.003 eV/Å, and found its force constants by perturbation theory, at 300 eV and Γ. They were interpolated to 4×4×4 wavevectors, with the long-ranged forces of the Born charges. A mode's diffusivity sums its couplings to the others by the heat flux, and we gave that sum's delta function a Gaussian's standard deviation of 0.35 meV, which is four spacings of the lower half of the modes. The modes have Bose–Einstein statistics, and the structure is frozen at every temperature. Anharmonicity, the long free paths of sound waves, any electrons' heat and a film's interfaces are left out.", "known_error": "It usually reads low, and it failed its check on changes. For about 35 chalcogenide glasses and films at room temperature, it gave a median of about 0.75 of the measured value, and 0.6 to 1.15 for eight in ten. Most bulk selenides read about 0.7, as did Ge₂Sb₂Te₅, the best-measured film, while one laboratory's films and two Te-rich glasses mostly read high. It followed the changes among bulk Ge–Ga–Se glasses, but among like tellurides it did worse than assuming none. Other temperatures are unchecked, and many such glasses soften or crystallise below 600 K.", "at_300_k_w_per_m_k": 0.144, "along_x_y_and_z_at_300_k_w_per_m_k": [0.149, 0.149, 0.134], "by_temperature_w_per_m_k": {"100 K": 0.132, "150 K": 0.139, "200 K": 0.142, "250 K": 0.143, "300 K": 0.144, "400 K": 0.145, "500 K": 0.145, "600 K": 0.145}}, "dielectric_response": {"method": "Perturbation theory in r²SCAN+rVV10 by our DFT code, on one shifted k-point, with the ions' part from the harmonic modes at Γ. One soft mode can dominate that part in a cell.", "known_error": "These weren't checked against measurements, and defect levels in a quenched cell's gap can inflate them. In 99 chalcogenide cells the electronic constant was a median 6% above that of a method in VASP, and the static one 9%. In this cell, the program warned that the k-points may be too few for this response.", "electronic_dielectric_constant": 13.1, "static_dielectric_constant": 23.7, "mean_born_charges_e": {"Ge": 2.2, "Se": -1.87, "Te": -1.02}}, "run_times": ["r²SCAN+rVV10 relaxation, perturbation theory with a field and Allen–Feldman sums in our DFT code (100 atoms): 1,027 s on 16 vCPUs (AMD EPYC)."]}